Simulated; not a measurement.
{"formula": "Sc3As2", "space_group": "P4/m", "property": "orbital make-up of the electronic states", "method": {"name": "r²SCAN, with Löwdin's projections of the states", "program": "our DFT code", "known_error": "In our tests on 61 crystals, our DFT code and VASP agreed within 0.05 eV on a centre and 1 point on a share nine times in ten, but another choice of orbitals often changes a share by 10 to 60% of itself, and typically moves a centre by 0.1 eV, or by 0.3 for an early metal's d and 0.7 for a metal's p."}, "notes": ["Our DFT code projects the states on free atoms' orbitals, made orthogonal by Löwdin's method, and our own script averages over energy, so counts and shares are approximate.", "A shell's centre is the mean energy of the middle 80% of its filled states, over all its element's atoms, and its marks are the means around their 10% and 90% points. Its count includes its share of the bonds, so a formally empty shell has one too.", "Energies are from the Fermi level, and states are counted down to −17 eV. A shell may have gaps between its marks, so its centre is a mean and needn't be a level. Weight in a distant band can pull a mark far out, and the centre too.", "Densities of states are of both spins, and are converged to about 5%, except beside narrow peaks and in dips. Those at the Fermi level are averaged over about 0.1 eV, so beside a steep edge they take in its tail.", "The rest of the states lies in shells that aren't named, such as most elements' outer s, or in no orbital, as between the atoms. Most metals' empty p shells aren't projected on, so their neighbours' counts and shares take in part of that weight.", "The d shell of Sc is wide enough to take in part of the neighbours' states, so its weight in the filled states and at the Fermi level can be too high.", "The remaining notes are on the crystal's structure and ground state.", "A real form can lie above another if it is made at high pressure or temperature. DFT can also misrank two forms, as r²SCAN puts rutile above anatase, and hcp Co above bcc."], "caution": "The crystal's structure or ground state is in some doubt; see the notes after the results.", "values": {"filled_shells": {"Sc 3d": {"electrons_per_atom": 1.9, "centre_eV": -2.13, "lower_mark_eV": null, "upper_mark_eV": -0.2}, "As 4s": {"electrons_per_atom": 1.6, "centre_eV": -11.47, "lower_mark_eV": -12.0, "upper_mark_eV": -10.4}, "As 4p": {"electrons_per_atom": 4.1, "centre_eV": -3.45, "lower_mark_eV": -4.9, "upper_mark_eV": -2.3}}, "states_at_the_fermi_level_per_eV_per_atom": 0.66, "mean_states_per_eV_per_atom_in_ranges_from_the_fermi_level": {"−1.5 to 0 eV": 0.39, "−0.3 to 0 eV": 0.62, "0 to 0.3 eV": 0.92, "0 to 1.5 eV": 0.84}, "shares_at_the_fermi_level_percent": {"Sc 3d": 90, "As 4p": 3, "the rest": 7}, "states_at_the_fermi_level_per_eV_per_atom_of_its_element": {"Sc 3d": 0.99, "As 4s": 0.005, "As 4p": 0.054}}, "structure": {"cell": {"a": 10.345, "c": 3.866}, "sites": [["Sc", "1a", 0, 0, 0], ["Sc", "1d", 0.5, 0.5, 0.5], ["Sc", "2e", 0, 0.5, 0], ["Sc", "4j", 0.3071, 0.3649, 0], ["Sc", "4k", 0.1046, 0.7825, 0.5], ["As", "4j", 0.081, 0.246, 0], ["As", "4k", 0.2239, 0.5496, 0.5]], "relaxed_in": "r²SCAN", "starting_structure": "a calculated one from the Materials Project"}, "ground_state": {"method": "r²SCAN", "program": "our DFT code", "energy_above_hull_meV_per_atom": 45, "magnetic_order": "ferromagnetic"}, "notes_on_the_results": {"notes": ["Part of Sc 3d lies far down, among the s bands, which pull its lower mark down to −6.5 eV, so that isn't given as a value.", "Within 1.5 eV of the Fermi level the density of states, per eV and atom and averaged over about 0.1 eV, is highest (0.98) at +0.20 eV. Within 1.5 eV of the Fermi level it is lowest (0.18) at the lower end of that range.", "The remaining notes are on the crystal's structure and ground state.", "The crystal lies 45 meV per atom above another structure of this formula, one from the Materials Project in space group Pnma.", "DFT often gives a metal weak moments that the real one lacks, so this one's may not be real."]}, "run_times": {"this_property": ["Our DFT code, r²SCAN single point with density of states (20 atoms, 144 k-points, 833-point k-mesh for the density of states, spin-polarised): 2.1 min on 16 vCPUs (AMD EPYC)."]}}